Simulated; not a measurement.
{"formula": "Cs2LiVI6", "space_group": "C2/m", "property": "effective masses", "method": {"name": "r²SCAN+U+rVV10 without spin–orbit coupling or phonons, as the bare bands' conductivity masses, averaged over each edge's carriers at 300 K", "program": "The DFT code and BoltzTraP2 26.3.1"}, "notes": ["A carrier's mass is the harmonic mean over directions.", "The distance to the next band is the least at one k-point, among the states within 0.1 eV of the edge.", "The masses are averaged over magnetic domains.", "Spin–orbit coupling on its heavy atoms can change the masses markedly.", "The moments are held in their order, which a real crystal may have lost at 300 K. Another order, even of nearly the same energy, can halve or double a heavy mass.", "Values are capped at 50 mₑ. A heavier mass is only rough, and the interpolation's noise can make it far too light.", "These masses can depend strongly on the U, and with the same U two codes differed by a quarter in one of our tests. Real carriers in such a crystal may hop as small polarons, which are left out.", "The remaining notes are on the crystal's structure and ground state.", "In our tests on five chlorides and bromides, the gap in r²SCAN with a U was up to 1.5 eV too narrow.", "r²SCAN+U+rVV10 can choose the wrong magnetic order, or give one to a crystal that really has none.", "With a U, an order of the d orbitals can distort a crystal far more than it really does."], "caution": "Some of these results are doubtful; see the notes after them.", "structure": {"cell": {"a": 13.95, "b": 8.061, "c": 6.843, "beta": 90.46}, "sites": [["Cs", "4i", 0.3318, 0, 0.2548], ["Li", "2a", 0, 0, 0], ["V", "2c", 0, 0, 0.5], ["I", "4i", 0.1638, 0, 0.7393], ["I", "8j", 0.081, 0.2457, 0.2661]], "relaxed_in": "r²SCAN+U+rVV10 (U = 1 eV on V)", "starting_structure": "a calculated one, made by putting other elements into a structure from the Materials Project or the Crystallography Open Database and relaxing it with the learned potential PET-OMat"}, "values": {"electron_mass_mₑ": "over 50", "electron_masses_by_direction_mₑ": {"at 2° from a": "over 50", "along b": "over 50", "at 2° from the normal to the ab plane": "over 50"}, "electron_density_of_states_mass_mₑ": 13, "effective_density_of_conduction_states_at_300_K_per_cm3": 1.2e+21, "distance_to_the_next_conduction_band_of_its_spin_eV": 0.99, "hole_mass_mₑ": 1.0, "hole_masses_by_direction_mₑ": {"at 3° from a": 0.85, "along b": 0.87, "at 3° from the normal to the ab plane": 1.6}, "hole_density_of_states_mass_mₑ": 0.98, "effective_density_of_valence_states_at_300_K_per_cm3": 2.4e+19, "distance_to_the_next_valence_band_of_its_spin_eV": 0.12}, "ground_state": {"method": "r²SCAN+U+rVV10", "program": "dft", "energy_above_hull_meV_per_atom": 0, "magnetic_order": "antiferromagnetic"}, "notes_on_the_results": {"notes": ["Electrons: 50 mₑ at 2° from a, 54 along b and 580 at 2° from the normal to the ab plane, with a harmonic mean of 75. Their density-of-states mass, with all bands and valleys, is 13.0 mₑ. At the edge's own wavevector, the next band of its spin lies 1.07 eV higher. Among the states within 0.1 eV of the edge, that vertical distance falls to about 0.99 eV.", "The gap of these bands, 0.97 eV, is well under HSE06's, 1.85, but HSE06 can overstate the gaps of such compounds, so either may be the nearer.", "The magnetic cell is twice as large as the crystal's primitive cell. That folds the bands, so the next band can be the same one, brought from another wavevector.", "The remaining notes are on the crystal's structure and ground state.", "The crystal's relaxation began in space group P-3m1 with 10 atoms in the primitive cell, and didn't keep that symmetry."], "on_the_method": {"known_error": "We have no test on magnets or on bands as narrow as its electrons', whose masses depend strongly on the functional and the U, and whose real carriers often hop as small polarons."}}, "run_times": {"this_property": ["r²SCAN+U+rVV10 single point with band energies, 5 runs (20 atoms, 64 k-points, spin-polarised): from 34 s (bands at 38 k-points) to 4.3 min (bands at 147 k-points) on 16 vCPUs, summing to 17 min.", "BoltzTraP2, band interpolation and Boltzmann transport (20 atoms, 18 bands, 375 irreducible k-points): 12 s on 4 vCPUs (Intel Xeon).", "Together these used 4.5 vCPU-hours."]}}